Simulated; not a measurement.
{"formula": "Tb2Ti2O5S2", "space_group": "I4/mmm", "property": "point defect", "of": {"defect": "S vacancy"}, "method": {"name": "r²SCAN supercell at one k-point, searched from several starting structures in PBEsol, corrected for its size, and set against HSE06's band edges", "program": "VASP 6.6.1, with our DFT code for the band edges and the permittivity, and pydefect 0.10.1 for the correction", "known_error": "Seven anion vacancies' levels were 0.6 eV from measured ones on average; formation energies were 0.5 eV off for Schottky and Frenkel pairs, nearly all in halides, and a like calculation of neutral oxygen vacancies was 0.8 eV off."}, "notes": ["Charges from +2 to 0 were calculated, in a supercell of 99 atoms whose images lie 11.3 Å apart. There, at one mean-value k-point, away from Γ, VASP relaxed five defect structures with PBEsol, and then, with r²SCAN, the best at each charge that the defect held. A relaxation stops, often at its first step in the second functional, once it is predicted to gain under 4 meV more in the first or 8 meV in the second, and that gain is counted. One that runs out of steps may have up to 50 meV left. The size correction (after Kumagai and Oba) uses a static permittivity of 24 to 42 by axis.", "Aligned by the mean electrostatic potential, HSE06's valence-band top lies 0.34 eV below r²SCAN's, and its conduction-band bottom 0.47 eV above r²SCAN's, whose gap is 1.08 eV with the supercell's settings. The 4f electrons of Tb are held in the core, so any band edge, level or trapping that they would bring is left out. Unless it is said below, a deep level stays put while those edges move, so its depth changes by that edge's shift.", "The competing phases have Tb only as trivalent, so a real phase with another valence could raise the defect's least cost.", "The remaining notes are on the crystal's structure and ground state.", "Tb is calculated as trivalent, with its 4f electrons held in the core, so their moment and levels are left out. Its PAW file is pslibrary's, regenerated with an added f projector that was set by agreement with VASP.", "Tb's filled 4f level can really lie above the anions' bands, and narrow the gap greatly."], "caution": "Some of these results are doubtful; see the notes after them.", "values": {"host_band_gap_eV": 1.89, "stable_charges": [2, 1, 0], "further_charges_may_be_stable": true, "transition_levels": [{"charges": "+2/+1", "above_valence_band_eV": 1.85, "below_conduction_band_eV": 0.04, "kind": "shallow donor"}, {"charges": "+1/0", "above_valence_band_eV": 1.89, "below_conduction_band_eV": 0.01, "kind": "shallow donor"}], "formation_energy_with_fermi_level_at_valence_band_top_eV": {"+2": -1.97, "+1": -0.12, "0": 1.77}, "formation_energy_with_fermi_level_in_mid_gap_eV": -0.08, "growth_for_these_energies": {"favours_the_defect": "most", "chemical_potentials_from_elements_at_0_K_eV": {"S": -1.73}, "in_equilibrium_with": ["solid Tb₂O₂S from the Materials Project", "solid Ti₃S₄ (structure by analogy)", "solid Tb₃Ti₄O₁₂ (structure by analogy)"]}, "opposite_growth": {"chemical_potentials_from_elements_at_0_K_eV": {"S": 0.0}, "in_equilibrium_with": ["elemental S"], "adds_to_formation_energy_eV": 1.73}}, "structure": {"cell": {"a": 3.778, "c": 22.951}, "sites": [["Tb", "4e", 0, 0, 0.3339], ["Ti", "4e", 0, 0, 0.0783], ["O", "2a", 0, 0, 0], ["O", "8g", 0, 0.5, 0.099], ["S", "4e", 0, 0, 0.2046]], "relaxed_in": "r²SCAN", "starting_structure": "a measured one from the Crystallography Open Database"}, "ground_state": {"method": "r²SCAN", "program": "our DFT code", "energy_above_hull_meV_per_atom": 0, "magnetic_order_without_4f_moments": "none"}, "notes_on_the_results": {"notes": ["The level (+2/+1) is shallow: no deeper state of its electron was found by a search that began in PBEsol, and a hydrogen-like model with a calculated band mass of 0.88 free-electron masses binds it by roughly 0.039 eV. The level (+1/0) is shallow: no deeper state of its electron was found by a search that began in PBEsol, and a hydrogen-like model with a calculated band mass of 0.88 free-electron masses binds it by under 0.01 eV.", "At a charge of +2, its 5 nearest Tb (at first 2.81 to 2.97 Å away) move about 0.1 Å outwards, its nearest Ti (at first 2.90 Å away) moves about 0.05 Å outwards, its 4 nearest O (at first 3.07 Å away) move about 0.15 Å inwards, and its 4 nearest S (at first 3.39 Å away) move about 0.15 Å inwards.", "No run was made at a negative charge, since the search stops where PBEsol shows no level of the defect's own for more electrons, so such a state isn't ruled out.", "O₂ is taken as no richer than at 1000 K and 1 bar, and all else is at 0 K. With the Fermi level less than 0.99 eV above the valence-band top its energy is below zero, so it would form until it had pushed the Fermi level back.", "The remaining notes are on the crystal's structure and ground state.", "At its size, the gap in r²SCAN is typically 20 to 40% too narrow, by our tests, and can be under half the real one."]}, "run_times": {"this_property": ["Our DFT code, r²SCAN single point (11 atoms, 72 k-points): 11 s on 4 vCPUs (AMD EPYC).", "Our DFT code, HSE06 single point with band energies (11 atoms, 147 k-points, bands at 1 k-point): 84 s on 16 vCPUs (AMD EPYC).", "Our DFT code, r²SCAN single point with band energies (11 atoms, 144 k-points, bands at 4 k-points): 11 s on 4 vCPUs (AMD EPYC).", "Our DFT code, r²SCAN DFPT Γ-point phonons, permittivity and Born charges with their ground state (11 atoms, 128 k-points, 512-point k-mesh for the field's response in a reduced basis, 1,536-point k-mesh for the sum of the electric susceptibility): 8.1 min on 16 vCPUs (AMD EPYC).", "pydefect, finite-size charge corrections, 6 runs: 2 to 3 s each on 4 vCPUs (AMD EPYC), summing to 16 s.", "Its runs, timed or not, include those on the perfect crystal, and any on an element, but not those behind its hull of competing phases."]}}